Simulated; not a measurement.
{"material": "amorphous SiO₂/largely crystalline HfO₂ with an oxide layer of 75% Mo and 25% Ge", "family": "dipole layers between amorphous silica and largely crystalline hafnia", "design": {"dopant": "Ge", "codopant": "Mo", "share": 75}, "added_cations_1e14_per_cm2": {"Ge": 1.81, "Mo": 5.44}, "method": "Learned potentials made this structure. NEP89 quenched the two films, and PET-MAD relaxed them, and then, with every mass set to 25 u, melted the middle of the stack at 5000 K, held it at 3200 K for 4.5 ps, cooled it to 1400 K in 9 ps and then to 100 K, and relaxed it. r²SCAN at 500 eV (PAW, Γ point, dipole correction) then relaxed it for up to 12 steps, towards 0.12 eV/Å. Atoms tagged 0 stayed where the potentials put them, and those tagged 2 moved as one body. The undoped stacks' and crystalline oxides' values were calculated beforehand in the DFT code, with the same PAW files. A threshold shift is the vacuum step of a blank, which is the same stack with a layer of HfO₂, less this stack's.", "check_against_measurements": "This method missed its check: for six elements, differences between mean shifts were 0.32 V off, where 0.25 was allowed and predicting no change gives 0.44. That supports a large change's direction, and not its size. The other quantities are unchecked. No measured shift was compared for Ge. No measured shift was compared for Mo.", "limits": "There is no silicon channel, gate metal or fixed charge, and the layer was put at the interface by hand. The potentials have no explicit long-range electrostatics. PET-MAD's energies favour large dipoles more than r²SCAN's do, so it probably exaggerates differences between layers. The slab's free faces can set its gap. The melt's height is fixed by an assumed volume for each oxide, which the added thickness mostly repeats.", "note": "This is one small glass. Its step scatters from glass to glass by 0.6 to 1.2 V, depending on the layer, so only the mean of many is a prediction. A state's shares are as the DFT code divides it among the atoms, and another division would give other shares.", "zero_of_the_shifts": "The blank only adds HfO₂ to HfO₂, which should shift nothing, yet its vacuum step lies 0.26 ± 0.05 V from that of the stack with no layer, for an unknown cause. So the zero of these shifts is unsure by about that much, and those from the blank were mostly more negative than the measured ones. This layer's mean shift is negative from the blank and positive from the stack with no layer, so the calculation doesn't show which way it moves a threshold.", "threshold_shift_of_all_cells_V": {"mean": -0.179, "standard_error": 0.084, "cells": 123, "mean_from_the_stack_with_no_layer": 0.086}, "r2SCAN": {"vacuum_step_hafnia_less_silica_eV": -2.34, "slab_gap_eV": 2.747, "highest_filled_state_shares": {"Si": 0.03, "O": 0.96, "Hf": 0.0, "Ge": 0.0, "Mo": 0.01}, "lowest_empty_state_shares": {"Si": 0.0, "O": 0.39, "Hf": 0.04, "Ge": 0.0, "Mo": 0.56}, "threshold_shift_V": 0.035, "largest_force_left_eV_per_angstrom": 0.862, "dopants": {"Ge": {"effective_coordination_number": 3.99, "oxygen_bond_angstrom": 1.764, "share_of_its_oxygens_on_Si": 0.38, "share_of_its_oxygens_on_Hf": 0.62}, "Mo": {"effective_coordination_number": 3.81, "oxygen_bond_angstrom": 1.769, "share_of_its_oxygens_on_Si": 0.28, "share_of_its_oxygens_on_Hf": 0.44}}, "Si_O_Si_bridges": 43, "oxygens_on_one_Si": 11, "O_O_bonds": 0}, "structure_from_the_learned_potentials": {"cell_angstrom": [10.5, 10.5, 31.0], "elements": "Si O Si Si Si O O Si O O Si O O O O O Si O Si O O O O Si O Si Si O O O O Si O O O Si Si Si O O O Si Si Si Si O Si O O O O O O Si O O Si O O O O O O O O O Si O O Si O O Hf Hf O O O O Hf O Hf O O O O O O O Hf O O O O Hf Hf O O O Hf Hf O O Hf Hf O O O Hf O O O O O O O Hf Hf O Hf O O O O O O O O Hf O Hf O Hf Hf O O Hf O Hf O Hf O Hf Hf O O Ge O O O O Mo O O O Mo Mo O Mo O O O Mo O O O O O O O O Ge Mo O O", "tags": "000101000001100001110101011000110100001110110110101011000011010011101011212221211122111211212222122122212211221122212211112211121211211221221111111111111111111111111111111111", "positions_angstrom": [[4.517, 4.554, 6.479], [3.075, 4.313, 7.173], [4.161, 9.939, 6.497], [6.112, 7.556, 14.635], [8.043, 7.101, 6.562], [4.283, 0.734, 10.56], [4.951, 3.144, 5.823], [3.866, 0.668, 8.977], [1.1, 3.578, 8.839], [8.564, 9.489, 8.928], [5.426, 1.963, 6.84], [9.129, 9.759, 11.495], [1.538, 3.214, 11.93], [9.339, 2.092, 8.568], [1.422, 2.11, 6.732], [8.844, 5.83, 5.966], [1.598, 0.598, 7.313], [6.127, 9.142, 15.031], [5.42, 0.07, 11.519], [6.846, 7.739, 13.176], [9.036, 8.365, 6.624], [9.972, 4.126, 13.273], [6.899, 2.22, 7.405], [4.437, 5.563, 10.838], [2.257, 0.732, 8.791], [6.041, 7.778, 11.8], [7.951, 9.477, 10.408], [7.51, 6.721, 8.06], [4.508, 1.939, 8.194], [8.569, 0.456, 6.671], [9.973, 5.459, 15.61], [9.351, 0.108, 12.863], [5.689, 4.797, 7.586], [2.2, 8.689, 12.025], [2.621, 10.382, 6.277], [6.006, 6.187, 8.358], [9.541, 4.578, 6.681], [8.461, 1.982, 7.186], [4.998, 9.015, 11.666], [5.697, 5.684, 9.841], [4.019, 4.107, 11.448], [9.264, 9.726, 7.461], [2.451, 3.512, 15.379], [9.974, 3.995, 14.88], [1.624, 3.633, 7.286], [10.472, 9.843, 13.745], [10.428, 3.08, 12.13], [5.227, 0.574, 6.025], [7.167, 8.051, 10.646], [0.638, 4.596, 6.422], [3.164, 3.178, 13.945], [5.017, 7.252, 7.638], [9.97, 1.578, 12.52], [6.516, 0.096, 14.367], [9.304, 4.631, 8.315], [4.519, 5.859, 5.488], [5.155, 7.275, 6.011], [0.322, 10.137, 7.505], [5.036, 6.524, 11.971], [7.077, 6.333, 15.179], [6.736, 7.377, 5.627], [8.01, 0.182, 13.744], [4.384, 8.617, 5.59], [4.37, 9.854, 8.136], [3.115, 6.233, 10.17], [9.717, 3.517, 10.76], [2.826, 3.963, 12.552], [8.979, 3.137, 6.164], [6.838, 0.152, 10.709], [10.008, 3.449, 9.2], [5.554, 0.565, 13.088], [0.362, 6.612, 11.12], [3.665, 3.038, 23.991], [1.767, 9.214, 13.851], [8.908, 1.627, 23.506], [3.667, 1.666, 25.466], [1.918, 4.156, 23.689], [7.217, 0.283, 21.732], [0.166, 3.042, 23.987], [7.188, 2.795, 21.826], [5.55, 1.667, 21.393], [9.032, 8.478, 20.062], [5.414, 1.628, 23.505], [3.663, 6.926, 25.437], [3.009, 2.488, 16.531], [0.185, 8.066, 21.912], [5.41, 3.165, 19.955], [1.92, 9.413, 23.677], [5.626, 6.631, 21.37], [5.987, 5.744, 19.474], [7.166, 4.486, 25.51], [7.276, 5.466, 21.506], [3.662, 4.484, 25.512], [0.169, 8.296, 23.958], [5.414, 5.634, 25.075], [8.914, 4.153, 23.695], [5.258, 0.071, 20.195], [3.671, 9.722, 25.496], [8.918, 0.372, 25.083], [1.952, 6.77, 21.336], [5.413, 4.154, 23.7], [0.168, 4.486, 25.504], [7.168, 8.293, 23.962], [3.554, 4.087, 19.993], [0.165, 6.926, 25.429], [5.411, 6.881, 23.483], [1.902, 5.424, 19.886], [8.87, 6.69, 21.346], [5.423, 9.411, 23.68], [1.918, 6.886, 23.479], [0.133, 5.602, 21.648], [2.531, 5.526, 13.001], [7.163, 1.668, 25.467], [0.17, 9.724, 25.496], [0.168, 1.667, 25.457], [8.794, 1.563, 21.255], [3.67, 8.294, 23.959], [7.163, 6.926, 25.438], [7.293, 4.109, 19.402], [0.242, 4.483, 18.038], [8.982, 3.084, 19.905], [7.806, 5.017, 17.53], [8.91, 6.882, 23.48], [7.172, 9.723, 25.501], [8.978, 0.699, 16.765], [3.869, 5.508, 21.379], [0.088, 0.327, 21.012], [1.917, 5.634, 25.068], [1.58, 8.422, 19.914], [7.163, 3.04, 23.992], [0.115, 2.8, 21.834], [7.113, 9.559, 20.099], [8.915, 5.634, 25.07], [7.092, 2.51, 18.06], [7.148, 8.051, 21.771], [5.421, 0.372, 25.084], [1.921, 1.63, 23.504], [0.189, 4.231, 20.147], [8.918, 9.411, 23.678], [1.921, 0.372, 25.082], [3.656, 8.04, 21.694], [1.823, 1.617, 21.421], [3.698, 9.231, 19.895], [3.987, 5.024, 18.178], [8.534, 3.375, 15.325], [3.001, 6.292, 14.525], [5.468, 8.03, 19.751], [9.874, 7.288, 17.672], [6.79, 9.816, 18.004], [3.587, 10.434, 18.041], [1.76, 7.449, 10.681], [6.549, 4.196, 13.464], [5.598, 3.937, 15.943], [3.651, 2.662, 21.804], [9.535, 5.654, 17.442], [7.421, 0.881, 17.359], [0.845, 3.212, 15.285], [6.95, 4.462, 15.08], [6.436, 1.038, 15.698], [4.549, 7.074, 14.506], [1.042, 0.517, 17.334], [2.614, 0.686, 16.797], [1.836, 7.544, 14.788], [1.387, 8.306, 9.285], [1.89, 2.87, 19.833], [8.268, 0.611, 19.511], [3.385, 7.711, 18.432], [2.77, 10.404, 15.162], [2.754, 5.063, 15.737], [9.06, 5.585, 19.609], [0.104, 9.16, 20.499], [4.793, 6.644, 18.261], [2.809, 0.064, 21.009], [5.585, 7.174, 16.864]]}, "structure_after_r2SCAN": {"cell_angstrom": [10.5, 10.5, 31.0], "elements": "Si O Si Si Si O O Si O O Si O O O O O Si O Si O O O O Si O Si Si O O O O Si O O O Si Si Si O O O Si Si Si Si O Si O O O O O O Si O O Si O O O O O O O O O Si O O Si O O Hf Hf O O O O Hf O Hf O O O O O O O Hf O O O O Hf Hf O O O Hf Hf O O Hf Hf O O O Hf O O O O O O O Hf Hf O Hf O O O O O O O O Hf O Hf O Hf Hf O O Hf O Hf O Hf O Hf Hf O O Ge O O O O Mo O O O Mo Mo O Mo O O O Mo O O O O O O O O Ge Mo O O", "tags": "000101000001100001110101011000110100001110110110101011000011010011101011212221211122111211212222122122212211221122212211112211121211211221221111111111111111111111111111111111", "positions_angstrom": [[4.517, 4.554, 6.479], [3.075, 4.313, 7.173], [4.161, 9.939, 6.497], [6.132, 8.025, 14.934], [8.043, 7.101, 6.562], [4.295, 0.694, 10.543], [4.951, 3.144, 5.823], [3.866, 0.668, 8.977], [1.1, 3.578, 8.839], [8.564, 9.489, 8.928], [5.426, 1.963, 6.84], [9.304, 10.174, 11.414], [1.608, 3.679, 12.034], [9.339, 2.092, 8.568], [1.422, 2.11, 6.732], [8.844, 5.83, 5.966], [1.598, 0.598, 7.313], [6.097, 9.724, 15.121], [5.481, 0.13, 11.493], [6.959, 8.253, 13.5], [9.036, 8.365, 6.624], [9.933, 4.429, 13.267], [6.899, 2.22, 7.405], [4.722, 5.819, 11.083], [2.257, 0.732, 8.791], [6.366, 7.98, 12.067], [8.104, 9.651, 10.457], [7.51, 6.721, 8.06], [4.508, 1.939, 8.194], [8.569, 0.456, 6.671], [10.005, 5.962, 15.516], [9.457, 0.418, 12.847], [5.689, 4.797, 7.586], [2.386, 9.125, 12.386], [2.621, 10.382, 6.277], [6.006, 6.187, 8.358], [9.541, 4.578, 6.681], [8.461, 1.982, 7.186], [5.195, 9.046, 11.728], [5.769, 5.787, 9.881], [4.122, 4.418, 11.653], [9.264, 9.726, 7.461], [2.446, 3.962, 15.512], [9.974, 4.462, 14.878], [1.624, 3.633, 7.286], [10.397, 10.021, 13.81], [10.516, 3.369, 12.182], [5.227, 0.574, 6.025], [7.526, 8.212, 10.96], [0.638, 4.596, 6.422], [3.164, 3.543, 14.114], [5.017, 7.252, 7.638], [10.226, 1.847, 12.672], [6.573, 0.509, 14.261], [9.304, 4.631, 8.315], [4.519, 5.859, 5.488], [5.155, 7.275, 6.011], [0.322, 10.137, 7.505], [5.597, 6.57, 12.203], [6.81, 6.4, 14.957], [6.736, 7.377, 5.627], [8.043, 0.553, 13.586], [4.384, 8.617, 5.59], [4.37, 9.854, 8.136], [3.463, 6.704, 10.574], [9.776, 3.587, 10.774], [2.902, 4.36, 12.718], [8.979, 3.137, 6.164], [6.89, 0.23, 10.672], [10.008, 3.449, 9.2], [5.564, 0.807, 12.995], [0.665, 6.996, 11.365], [4.327, 4.068, 23.953], [1.713, 9.574, 14.151], [9.57, 2.657, 23.468], [4.329, 2.695, 25.427], [2.58, 5.186, 23.651], [7.839, 1.303, 21.711], [0.828, 4.071, 23.948], [7.804, 3.782, 21.583], [6.146, 2.554, 21.332], [9.765, 9.265, 19.976], [6.075, 2.657, 23.467], [4.325, 7.955, 25.398], [2.902, 2.983, 16.733], [0.847, 9.049, 21.877], [5.936, 3.957, 19.838], [2.582, 10.442, 23.639], [6.287, 7.584, 21.381], [6.592, 6.522, 19.571], [7.827, 5.516, 25.472], [7.897, 6.497, 21.709], [4.324, 5.513, 25.473], [0.83, 9.325, 23.919], [6.075, 6.664, 25.037], [9.576, 5.182, 23.656], [6.011, 0.933, 20.116], [4.333, 10.751, 25.457], [9.58, 1.401, 25.045], [2.595, 7.738, 21.292], [6.075, 5.183, 23.661], [0.829, 5.516, 25.466], [7.83, 9.322, 23.923], [4.171, 5.051, 19.996], [0.826, 7.955, 25.391], [6.073, 7.91, 23.445], [2.536, 6.383, 19.832], [9.525, 7.615, 21.319], [6.084, 10.44, 23.642], [2.579, 7.915, 23.441], [0.782, 6.57, 21.564], [2.691, 5.936, 13.196], [7.824, 2.697, 25.428], [0.831, 10.753, 25.457], [0.829, 2.696, 25.418], [9.523, 2.477, 21.25], [4.331, 9.323, 23.921], [7.824, 7.956, 25.4], [7.86, 4.776, 19.467], [0.751, 5.482, 17.964], [9.682, 3.892, 19.794], [8.179, 5.666, 17.606], [9.571, 7.912, 23.442], [7.834, 10.752, 25.462], [9.431, 1.462, 16.478], [4.482, 6.511, 21.355], [0.877, 1.224, 21.191], [2.579, 6.664, 25.03], [2.297, 9.409, 19.916], [7.824, 4.069, 23.954], [0.777, 3.791, 21.797], [7.885, 10.499, 20.111], [9.577, 6.663, 25.032], [7.694, 3.092, 18.104], [7.82, 9.07, 21.725], [6.082, 1.401, 25.046], [2.583, 2.659, 23.466], [0.802, 5.187, 20.048], [9.58, 10.44, 23.64], [2.583, 1.401, 25.043], [4.346, 9.036, 21.67], [2.497, 2.572, 21.389], [4.431, 10.141, 19.882], [4.659, 5.951, 18.137], [8.568, 3.821, 15.394], [3.065, 6.726, 14.737], [6.202, 8.872, 19.671], [9.97, 8.072, 17.372], [7.476, 10.765, 17.977], [4.088, 11.149, 17.998], [2.064, 7.866, 11.007], [6.309, 3.975, 13.538], [5.623, 4.134, 16.146], [4.297, 3.71, 21.794], [9.835, 6.392, 17.348], [7.844, 1.686, 16.987], [0.84, 3.723, 15.368], [6.818, 4.589, 15.031], [6.685, 1.648, 15.468], [4.517, 7.67, 14.746], [1.355, 0.905, 18.082], [2.699, 1.188, 17.1], [1.807, 7.879, 15.033], [1.716, 8.694, 9.591], [2.529, 3.832, 19.803], [9.332, 1.248, 19.718], [4.149, 8.536, 18.412], [2.532, 10.854, 15.509], [2.886, 5.461, 15.913], [9.536, 6.403, 19.623], [0.756, 10.13, 20.425], [5.556, 7.484, 18.239], [3.662, 1.161, 20.881], [6.346, 7.918, 16.72]]}, "run_times": ["melt and quench of 2 cells with the learned potential PET-MAD, 64 runs (174 atoms): 3,781 to 7,024 s each on 4 vCPUs (AMD EPYC, Intel Xeon).", "r²SCAN relaxation, 128 runs (174 atoms): 132 to 1,080 s each on 16 vCPUs (AMD EPYC, Intel Xeon).", "HSE06 single point, 3 runs (174 atoms): 662 to 1,084 s each on 16 vCPUs (AMD EPYC, Intel Xeon)."]}